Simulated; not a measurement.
{"formula": "EuAu2Ge2", "space_group": "I4/mmm", "property": "electric field gradients and quadrupole couplings", "method": {"name": "r²SCAN", "program": "dft", "known_error": "These runs use the DFT code's usual PAW data, as the ground state did."}, "notes": ["The gradients are for atoms at rest. Vzz is the tensor's principal value of largest size. A coupling is the size of eQVzz/h, for the isotope's tabulated quadrupole moment Q (Stone, IAEA, INDC(NDS)-0833, 2021).", "Spin–orbit coupling is left out, which can move the gradients at and beside Eu and Au. In our tests it moved some heavy elements' by next to nothing, and Bi's in Bi₂Se₃ by over half.", "We haven't compared a gradient at Eu with measurement, so the known error doesn't cover it.", "The gradients are those of the magnetic state, whose order, uneven filling of the orbitals or slight distortion can give a site a gradient or an asymmetry that the structure's symmetry forbids. Where it makes a site's atoms differ, the largest is given. An NQR line leaves out the hyperfine field of that order, which would split it.", "The remaining notes are on the crystal's structure and ground state.", "r²SCAN puts Eu's filled 4f levels too high, which narrows the gap of a compound of divalent Eu or closes it, and its volume can be 5% too small.", "r²SCAN can choose the wrong magnetic order in a metal."], "caution": "Some of these results are doubtful; see the notes after them.", "values": {"sites": {"Eu": {"Vzz_1e21_V_per_m2": -1.05, "asymmetry": 0.23, "isotope": "151Eu", "quadrupole_coupling_size_MHz": 22.9, "highest_NQR_line_MHz": 6.81}, "Au": {"Vzz_1e21_V_per_m2": -5.11, "asymmetry": 0.01, "Vzz_axis": "along c", "isotope": "197Au", "quadrupole_coupling_size_MHz": 67.6, "highest_NQR_line_MHz": 33.8}, "Ge": {"Vzz_1e21_V_per_m2": 3.36, "asymmetry": 0.01, "isotope": "73Ge", "quadrupole_coupling_size_MHz": 15.9, "highest_NQR_line_MHz": 2.65}}}, "structure": {"cell": {"a": 4.477, "c": 10.39}, "sites": [["Eu", "2a", 0, 0, 0], ["Au", "4d", 0, 0.5, 0.25], ["Ge", "4e", 0, 0, 0.3817]], "relaxed_in": "r²SCAN", "starting_structure": "a calculated one from the Materials Project"}, "ground_state": {"method": "r²SCAN", "program": "dft", "energy_above_hull_meV_per_atom": 0, "magnetic_order": "antiferromagnetic"}, "notes_on_the_results": {"notes": ["By Löwdin's projections in the DFT code, Au's d orbitals hold 9.61 electrons, and dxy + dx²−y² − (dxz + dyz)/2 − dz² is +0.02, with z along the axis of Vzz. These counts move charge from anions to cations, so they compare only between sites with like neighbours, and to about 0.03 electron. A positive imbalance makes Vzz more positive, but uneven p orbitals, which aren't counted, often outweigh it.", "The gradient at Au is less sure than the known error says. Those of linear gold(I) were 11 to 38% too small, and those of square-planar gold(III) up to 1.9 mm/s off, most of all where the measured one is near zero.", "At Eu and Ge, a coarser mesh of k-points may change the gradient by up to a quarter, or by 0.04 × 10²¹ V/m² where it is small.", "The remaining notes are on the crystal's structure and ground state.", "Spin–orbit coupling takes the ground state's density of states at the Fermi level from 0.44 to 0.55 per eV per atom."]}, "run_times": {"this_property": ["r²SCAN single point with electric field gradients (10 atoms, 1,920 k-points, spin-polarised): 1.8 min on 16 vCPUs (Intel Xeon).", "r²SCAN single point with electric field gradients on a coarser k-mesh as a check (10 atoms, 972 k-points, spin-polarised): 57 s on 16 vCPUs (Intel Xeon).", "r²SCAN single point (10 atoms, 512 k-points, spin-polarised): 77 s on 16 vCPUs (AMD EPYC).", "Together these used 64 vCPU-minutes."]}}